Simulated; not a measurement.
{"formula": "Mn2Cu5Au5", "space_group": "C2/m", "property": "relaxed structure and formation energy", "method": {"name": "r²SCAN", "program": "our DFT code", "known_error": "On magnetic metals in our tests, it missed measured formation enthalpies by 0.08 eV per atom and volumes by 2% on average. Its competing phases and elements may have used any of our builds. Put on one zero, their energies agreed within 0.13 meV per atom in nine of ten, but about one magnetic run in fifty ended in another state."}, "notes": ["A learned potential took the relaxation's first steps, and DFT finished it. No distortion of lower symmetry was looked for, except any that an order of spins or orbitals brings, so the crystal may be unstable against one.", "The values with spin–orbit coupling rest on a further run, with no atom moved and the spins started along c. All the others leave it out. In our tests on six compounds, our DFT code and VASP differed by 0.01 eV per atom on average in the coupling's effect on the formation energy.", "The hull is built from a list of measured and predicted phases of these elements, in the same method. Most of those were relaxed by a learned potential and then loosely by DFT, which in a few left the potential's cell as it was.", "In our tests the cohesive energies of 22 transition metals missed by 0.4 eV per atom on average, and a compound carries its elements' errors in proportion.", "The states at the Fermi level are averaged over about 0.1 eV.", "A label such as Cu1 counts that element's sites, in the structure's order.", "The formation energy is relative to antiferromagnetic δ-Mn (lower in r²SCAN than its usual form), fcc Cu and fcc Au.", "Our list of phases has no other structure of this formula, so none was compared.", "r²SCAN can give a metal moments that are too large, or that the real one lacks, and can choose the wrong order."], "values": {"formation_energy_eV_per_atom": -0.12, "energy_above_hull_meV_per_atom": 43, "cohesive_energy_eV_per_atom": 3.71, "band_gap_eV": 0.0, "states_at_fermi_level_per_eV_per_atom": 0.32, "unenhanced_sommerfeld_coefficient_mJ_per_K2_per_mol_of_atoms": 0.76, "density_g_per_cm3": 13.32, "volume_Å3_per_atom": 14.68, "magnetic_order": "antiferromagnetic", "kind_of_order_is_decided_in_this_method": true, "net_moment_μB_per_formula_unit": 0.0, "formation_energy_with_spin_orbit_eV_per_atom": -0.136, "band_gap_with_spin_orbit_eV": 0.0, "states_at_fermi_level_with_spin_orbit_per_eV_per_atom": 0.32, "dimensions_of_bonding": 3, "is_polar": false, "nearest_neighbours_Å": {"Cu–Cu": 2.59, "Cu–Au": 2.65, "Mn–Cu": 2.7, "Mn–Au": 2.71}, "neighbours": {"Mn": "5 Cu at 2.70 to 2.91 Å and 7 Au at 2.71 to 2.79 Å [cuboctahedron]", "Cu1": "8 Au (4 at 2.68 and 4 at 2.76 Å), 2 Mn at 2.87 Å and 2 Cu at 2.88 Å [cuboctahedron]", "Cu2": "5 Cu (2 at 2.59, 2 at 2.66 and 1 at 2.76 Å), 5 Au (1 at 2.65, 2 at 2.68 and 2 at 2.76 Å) and 2 Mn at 2.82 and 2.91 Å [cuboctahedron]", "Cu3": "4 Cu (2 at 2.59, 1 at 2.76 and 1 at 2.88 Å), 6 Au at 2.69 to 3.01 Å and 2 Mn at 2.70 Å [cuboctahedron]", "Au1": "4 Mn at 2.71 Å, 6 Cu (2 at 2.73 and 4 at 2.76 Å) and 2 Au at 2.82 Å [cuboctahedron]", "Au2": "5 Cu (2 at 2.68, 2 at 2.75 and 1 at 3.01 Å), 3 Mn (2 at 2.74 and 1 at 2.77 Å) and 4 Au (1 at 2.79, 2 at 2.82 and 1 at 2.89 Å) [cuboctahedron]", "Au3": "7 Cu at 2.65 to 2.76 Å, 2 Mn at 2.79 Å and 3 Au (1 at 2.79, 1 at 2.82 and 1 at 2.89 Å) [cuboctahedron]"}, "shortest_distances_of_other_pairs_Å": {"Mn–Mn": 3.68}, "lowest_mixture_of_other_formulas": [{"formula": "MnAu2", "space_group": "I4/mmm", "share_of_atoms": 0.5, "formation_energy_eV_per_atom": -0.299, "structure_is_from": "the Materials Project"}, {"formula": "Cu3Au", "space_group": "Pm-3m", "share_of_atoms": 0.333, "formation_energy_eV_per_atom": -0.041, "structure_is_from": "the Materials Project"}, {"formula": "Cu", "share_of_atoms": 0.167}], "energy_above_that_mixture_meV_per_atom": 43}, "structure": {"cell": {"a": 12.076, "b": 3.677, "c": 8.946, "beta": 117.52}, "sites": [["Mn", "4i", 0.0873, 0, 0.7516], ["Cu", "2a", 0, 0, 0], ["Cu", "4i", 0.1727, 0, 0.5064], ["Cu", "4i", 0.2545, 0, 0.2645], ["Au", "2d", 0, 0.5, 0.5], ["Au", "4i", 0.336, 0, 0.9928], ["Au", "4i", 0.41, 0, 0.7402]], "relaxed_in": "r²SCAN", "before_relaxation": {"source": "a calculated one from the Alexandria database", "space_group": "C2/m", "cell": {"a": 12.045, "b": 3.764, "c": 8.938, "beta": 116.76}, "sites": [["Mn", "4i", 0.0862, 0, 0.7496], ["Cu", "2a", 0, 0, 0], ["Cu", "4i", 0.1716, 0, 0.5068], ["Cu", "4i", 0.2554, 0, 0.2604], ["Au", "2d", 0, 0.5, 0.5], ["Au", "4i", 0.3371, 0, 0.9997], ["Au", "4i", 0.4092, 0, 0.741]]}}, "run_times": {"relaxation_and_ground_state": ["The learned potential PET-OMat, first guess at the structure, which DFT may not use (12 atoms): 7 s on 4 vCPUs (Intel Xeon).", "Our DFT code, r²SCAN single point (12 atoms, 54 k-points, spin-polarised): 19 s on 4 vCPUs (AMD EPYC).", "Our DFT code, r²SCAN single point, 16 runs (spin-polarised): from 15 s (12 atoms, 288 k-points, light settings) to 88 s (24 atoms, 144 k-points, light settings) on 16 vCPUs, summing to 10 min.", "Our DFT code, r²SCAN relaxation, 3 runs (spin-polarised): from 30 s (12 atoms, 240 k-points, 4 steps) to 56 s (24 atoms, 120 k-points, 5 steps) on 16 vCPUs (AMD EPYC), summing to 2.3 min.", "Our DFT code, r²SCAN single point with band energies (24 atoms, 300 k-points, bands at 236 k-points, spin-polarised): 2.6 min on 16 vCPUs (AMD EPYC).", "Our DFT code, r²SCAN single point with density of states (24 atoms, 60 k-points, 480-point k-mesh for the density of states, spin-polarised): 1.8 min on 16 vCPUs (Intel Xeon).", "Our DFT code, r²SCAN+SOC single point with density of states (24 atoms, 60 k-points, 480-point k-mesh for the density of states): 3.7 min on 16 vCPUs (AMD EPYC).", "Together these used 5.6 vCPU-hours."]}}